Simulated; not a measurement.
{"material": "ZrO2 with Lu on 6.25% of the cation sites and Ta on 6.25% of the cation sites, stress-free", "series": ["Fluorite oxides with 2 Lu on cation sites and 2 Ta on cation sites, in a cell of 32 formula units, stress-free: the host changes", "ZrO2 with 2 X on cation sites and 2 Ta on cation sites, in a cell of 32 formula units, stress-free: the element X changes", "ZrO2 with n Lu on cation sites and n Ta on cation sites, in a cell of 32 formula units, stress-free: the number n changes"], "method": "Plane-wave PAW DFT in our DFT code, with static nuclei, in a neutral periodic cell of 32 formula units, Zr28Lu2Ta2O64. Structures were searched with the learned potential PET-MAD, which also proposed the steps, and relaxed on r²SCAN+rVV10's forces at the k-point (¼, ¼, ¼). Values in r²SCAN, PBEsol and LDA are each relaxed again in that functional, on its own lattice, and HSE06's are single points on the r²SCAN+rVV10 structures. Energies, gaps and charges are taken on four k-points that include Γ, after a search for lower electronic states, which also tries spin in the main method, and in the others if the gap is narrow. A gap is between the last filled and the first empty level there, a defect's included. The smooth cutoff is centred at 570 eV, or 510 eV in HSE06. The cell's edges are free and its angles held. The polar phase's long axis is a, its polar and spacer layers alternate along b, and its polar axis is c. Space groups are those of the pure oxides. The starting state was tested for a plateau by relaxing its atoms further, towards 0.001 eV/Å, and then its cell if they moved, and any fall of over 0.5 meV per formula unit was kept. The reversed states and any minimum on a route weren't tested so. The cations are in one fixed quasi-random arrangement. Coordinations are Hoppe's effective ones, with their weighted bond lengths. The dopants' and vacancies' sites aren't searched again in the reversed state, so it can differ in energy. Uniform reversal is a climbing elastic band on which the rows of anions along c are held in step, as is the ions' net shift along a and b. The atoms are otherwise free. A barrier is its top over the starting state. That top wasn't tested for a second unstable direction, so a lower way may lie beside it. The polarisation is half the charge that a reversal moves along c, by Berry phases. Those phases, and the images' and the reversed state's energies, are at (¼, ¼, ¼). The steepest slope is the field along c at which the band's own path would run downhill throughout. Nothing is relaxed in a field, so it only estimates the intrinsic coercive field. Real films switch by nuclei and moving walls, at lower fields. The free path holds no atoms, and its barrier depends on the cell's size. It was searched with PET-MAD, on which its way between the saddles rests. The other methods have only the saddle that is highest in the main one.", "known_errors": ["The checks against measurements give mean differences, for r²SCAN+rVV10 unless another method is named. Our marks were set beforehand. A value's is in brackets, and changes between compositions or stresses have to be within 50% of their size, with 80% going the right way.", "The polarisation by the tetragonal route, against spontaneous ones inferred from Y-doped HfO2 films: 12% off on 3 values (mark 20%). This met our marks.", "That polarisation, against √3 times the remanent one of (111) HfO2 films with Ce, Y or Zr: 2.1 times as large on 5 values (mark 20%); the changes are 46% off; 2 of 2 go the right way. This missed our marks. A remanent value counts only the part of a film that is polar and switches.", "The steepest slope of a uniform reversal's energy against its polarisation, on the route where it's least, against the coercive fields along c of (111) HfO2 films with Ce, Y or Zr: 7.7 times as large on 5 values (mark 50%). This missed our marks. Films switch by nuclei and moving walls.", "Barriers have no measured values. Other dopants weren't checked, nor the effects of vacancies or strain.", "VASP's r²SCAN+rVV10 differs by 4% on 22 barriers (of 74 meV per formula unit on average).", "In undoped crystals, on 24 barriers (of 106 meV per formula unit on average), the differences from the RPA are 5% for r²SCAN+rVV10, 7% for r²SCAN, 5% for PBEsol, 9% for LDA and 12% for HSE06.", "The free path is searched twice, the second time harder, and the lower sound one is kept. ", "Our DFT code warns that the Berry phases' mesh is coarse, but 2×2×4 k-points changed 15 polarisations by 0.3% at most.", "Another quasi-random arrangement of the dopants changed 48 uniform barriers by 11% on average, and 37 meV per formula unit at most."], "doubts": ["Some of these results are doubtful; see the notes after them."], "starting_state": {"r²SCAN+rVV10": {"a_b_c_A": [5.268, 5.06, 5.083], "volume_per_cation_site_A3": 33.87, "by_element": {"Lu": {"coordination": 6.8, "bond_A": 2.229, "bader_charge_e": 2.22}, "Zr": {"coordination": 6.7, "bond_A": 2.146, "bader_charge_e": 2.69}, "Ta": {"coordination": 6.6, "bond_A": 2.045, "bader_charge_e": 3.04}, "O": {"coordination": 3.4, "bond_A": 2.14, "bader_charge_e": -1.34}}, "mean_anion_shifts_from_fluorite_A": {"tetragonal_along_a": 0.357, "polar_along_c": 0.287, "antipolar_along_c": 0.28}}, "gap_eV": {"r²SCAN+rVV10": 4.14, "HSE06": 5.27}}, "uniform_reversal": {"by the tetragonal structure": {"motion": "The threefold oxygens go back through their fluorite sites, and the same layers end polar.", "barrier_meV_per_formula_unit": {"r²SCAN+rVV10": 42.0, "r²SCAN": 40.9, "PBEsol": 41.2, "LDA": 37.5, "HSE06": 40.0}, "polarisation_uC_per_cm2": {"r²SCAN+rVV10": 53.5, "r²SCAN": 51.4, "PBEsol": 54.3, "LDA": 56.4}, "steepest_slope_as_a_field_there_and_back_MV_per_cm": {"r²SCAN+rVV10": [11.3, 10.1], "r²SCAN": [11.1, 9.4], "PBEsol": [11.4, 10.3], "LDA": [10.9, 10.9]}, "reversed_state's_energy_meV_per_formula_unit": {"r²SCAN+rVV10": -2.6, "r²SCAN": -2.7, "PBEsol": -2.5, "LDA": -2.5}, "r²SCAN+rVV10": {"tetragonal_minimum": "yes", "anions'_mean_travel_against_the_cations_A": 0.573, "effective_charge_of_an_anion_over_that_travel_e": -1.97, "images": {"charge_switched_uC_per_cm2": [0.0, 7.5, 14.5, 21.6, 28.7, 41.5, 54.9, 67.3, 78.0, 85.3, 92.7, 99.7, 107.0], "energy_meV_per_formula_unit": [0.0, 7.7, 23.9, 37.6, 42.0, 32.7, 23.9, 30.0, 36.1, 31.6, 18.3, 4.0, -2.6], "largest_force_left_eV_per_A": 0.04}}, "top": {"r²SCAN+rVV10": {"a_b_c_A": [5.244, 5.092, 5.093], "volume_per_cation_site_A3": 34.0, "by_element": {"Lu": {"coordination": 7.0, "bond_A": 2.249, "bader_charge_e": 2.23}, "Zr": {"coordination": 6.3, "bond_A": 2.137, "bader_charge_e": 2.69}, "Ta": {"coordination": 5.3, "bond_A": 1.986, "bader_charge_e": 3.02}, "O": {"coordination": 3.1, "bond_A": 2.13, "bader_charge_e": -1.34}}, "mean_anion_shifts_from_fluorite_A": {"tetragonal_along_a": 0.304, "polar_along_c": 0.124, "antipolar_along_c": 0.09}}, "gap_eV": {"r²SCAN+rVV10": 4.26, "HSE06": 5.44}}}, "with the layers changing roles": {"motion": "The spacer layers turn polar as the polar ones turn into spacers. Halfway is the Pbcn structure, or the tetragonal one where the antipolar shift vanishes.", "barrier_meV_per_formula_unit": {"r²SCAN+rVV10": 97.8, "r²SCAN": 67.8, "PBEsol": 97.1, "HSE06": 49.3}, "HSE06_along_the_band": {"about": "The r²SCAN+rVV10 top is image 6, where the start is 0. HSE06 was run on each inner image whose r²SCAN+rVV10 energy over the start is positive and exceeds 80% of HSE06's at that top, and its highest counts as its top. Its own path wasn't relaxed.", "energy_by_image_meV_per_formula_unit": {"2": 29.1, "3": 47.5, "4": 49.3, "5": 40.4, "6": 29.6, "7": 37.6, "8": 47.8, "9": 47.2, "10": 29.2}}, "another_way": "In r²SCAN+rVV10 this band keeps an antipolar shift halfway, as the Pbcn structure does. A second band to the same state, begun by the tetragonal structure, has a barrier of 40.8 meV per formula unit. So this route's other values aren't for the lowest way to that state.", "polarisation_uC_per_cm2": {"r²SCAN+rVV10": 53.6, "r²SCAN": 51.6, "PBEsol": 54.4, "LDA": 56.5}, "steepest_slope_as_a_field_there_and_back_MV_per_cm": {"r²SCAN+rVV10": [14.4, 14.7], "r²SCAN": [11.2, 11.6], "PBEsol": [14.1, 14.6]}, "reversed_state's_energy_meV_per_formula_unit": {"r²SCAN+rVV10": -1.3, "r²SCAN": -1.3, "PBEsol": -1.2, "LDA": -1.0}, "no_field": "In LDA the band takes another way, or is too irregular for one.", "antipolar_shift_near_halfway_A": {"r²SCAN+rVV10": 0.36, "r²SCAN": 0.38, "PBEsol": 0.36, "LDA": 0.01}, "r²SCAN+rVV10": {"anions'_mean_travel_against_the_cations_A": 0.575, "effective_charge_of_an_anion_over_that_travel_e": -1.97, "images": {"charge_switched_uC_per_cm2": [0.0, 10.9, 23.5, 35.0, 44.6, 52.5, 54.4, 54.6, 62.7, 72.2, 83.8, 96.5, 107.3], "energy_meV_per_formula_unit": [0.0, 12.6, 46.1, 78.5, 94.8, 97.6, 97.9, 97.5, 94.9, 79.2, 46.7, 11.5, -1.3], "largest_force_left_eV_per_A": 0.05}}, "top": {"r²SCAN+rVV10": {"a_b_c_A": [5.684, 4.989, 5.208], "volume_per_cation_site_A3": 36.93, "by_element": {"Lu": {"coordination": 5.9, "bond_A": 2.187, "bader_charge_e": 2.23}, "Zr": {"coordination": 5.7, "bond_A": 2.094, "bader_charge_e": 2.7}, "Ta": {"coordination": 5.7, "bond_A": 1.986, "bader_charge_e": 3.05}, "O": {"coordination": 2.8, "bond_A": 2.089, "bader_charge_e": -1.35}}, "mean_anion_shifts_from_fluorite_A": {"tetragonal_along_a": 0.563, "polar_along_c": -0.006, "antipolar_along_c": 0.365}}, "gap_eV": {"r²SCAN+rVV10": 4.63, "HSE06": 5.82}}}, "across the cation planes": {"motion": "The threefold oxygens go on through a plane of cations, by the Pbcm structure. That moves charge the opposite way to the other two routes.", "barrier_meV_per_formula_unit": {"r²SCAN+rVV10": 128.7, "r²SCAN": 141.0, "PBEsol": 134.0, "LDA": 131.1, "HSE06": 161.6}, "polarisation_uC_per_cm2": {"r²SCAN+rVV10": 66.6, "r²SCAN": 68.1, "PBEsol": 66.4, "LDA": 66.2}, "steepest_slope_as_a_field_there_and_back_MV_per_cm": {"r²SCAN+rVV10": [14.1, 14.1], "r²SCAN": [15.0, 15.0], "PBEsol": [14.8, 14.9], "LDA": [14.9, 15.1]}, "reversed_state's_energy_meV_per_formula_unit": {"r²SCAN+rVV10": -0.3, "r²SCAN": -0.3, "PBEsol": -0.3, "LDA": -0.3}, "r²SCAN+rVV10": {"anions'_mean_travel_against_the_cations_A": 0.697, "effective_charge_of_an_anion_over_that_travel_e": -2.02, "images": {"charge_switched_uC_per_cm2": [0.0, 8.8, 19.5, 32.8, 48.9, 66.4, 84.0, 100.2, 114.1, 124.7, 133.2], "energy_meV_per_formula_unit": [0.0, 8.6, 35.0, 74.3, 112.8, 128.5, 112.9, 74.6, 33.5, 7.9, -0.3], "largest_force_left_eV_per_A": 0.05}}, "top": {"r²SCAN+rVV10": {"a_b_c_A": [5.292, 5.008, 4.99], "volume_per_cation_site_A3": 33.06, "by_element": {"Lu": {"coordination": 6.4, "bond_A": 2.226, "bader_charge_e": 2.21}, "Zr": {"coordination": 6.2, "bond_A": 2.13, "bader_charge_e": 2.68}, "Ta": {"coordination": 5.8, "bond_A": 1.998, "bader_charge_e": 3.01}, "O": {"coordination": 3.0, "bond_A": 2.11, "bader_charge_e": -1.33}}, "mean_anion_shifts_from_fluorite_A": {"tetragonal_along_a": 0.37, "polar_along_c": 0.622, "antipolar_along_c": 0.622}}, "gap_eV": {"r²SCAN+rVV10": 4.18, "HSE06": 5.23}}}}, "easiest_uniform_route": {"r²SCAN+rVV10": "with the layers changing roles or by the tetragonal structure (within 2 meV)", "note": "r²SCAN+rVV10 counts the second band with the layers changing roles. The other methods have only the first bands."}, "lowest_free_path_found": {"search": "PET-MAD relaxed 14 paths, towards 3 reversed states. The one that was kept, by its r²SCAN+rVV10 top, began as the route by the tetragonal structure, taken as a moving front. It has 2 high summits in PET-MAD, of which r²SCAN+rVV10 refined 1. No path began from the second, lower band with the layers changing roles, which might have led to a lower one.", "barrier_meV_per_formula_unit": {"r²SCAN+rVV10": 36.8, "r²SCAN": 35.4, "PBEsol": 36.5, "LDA": 33.7, "HSE06": 34.8}, "note": "Its rows of oxygen are in step at its top, as at a saddle of uniform reversal, though a single atom can lead the motion there. That top is lower than the bands above found.", "r²SCAN+rVV10": {"barrier_eV_per_cell": 1.18, "rows_of_oxygen_at_the_top": {"under a fifth of the way": 0, "on their way": 8, "over four fifths of the way": 0}}, "top": {"r²SCAN+rVV10": {"a_b_c_A": [5.241, 5.089, 5.095], "volume_per_cation_site_A3": 33.97, "by_element": {"Lu": {"coordination": 6.9, "bond_A": 2.249, "bader_charge_e": 2.23}, "Zr": {"coordination": 6.4, "bond_A": 2.139, "bader_charge_e": 2.69}, "Ta": {"coordination": 5.5, "bond_A": 1.996, "bader_charge_e": 3.02}, "O": {"coordination": 3.2, "bond_A": 2.133, "bader_charge_e": -1.34}}, "mean_anion_shifts_from_fluorite_A": {"tetragonal_along_a": 0.304, "polar_along_c": 0.125, "antipolar_along_c": 0.096}}, "gap_eV": {"r²SCAN+rVV10": 4.28, "HSE06": 5.43}}}, "changes": {"from": "ZrO2, stress-free", "the barrier to uniform reversal by the tetragonal structure, in meV per formula unit": {"r²SCAN+rVV10": -0.2, "r²SCAN": 0.1, "PBEsol": -0.3, "LDA": -1.5, "HSE06": -1.1, "methods_agree_on_the_sign": "too close to tell"}, "the barrier to uniform reversal with the layers changing roles, in meV per formula unit": {"r²SCAN+rVV10": -11.3, "r²SCAN": -11.4, "PBEsol": -10.9, "HSE06": -10.2, "methods_agree_on_the_sign": "yes among these, but there is no value in LDA", "note": "The other case's record lists a doubt on this."}, "the barrier to uniform reversal across the cation planes, in meV per formula unit": {"r²SCAN+rVV10": -0.4, "r²SCAN": -1.4, "PBEsol": -0.8, "LDA": 0.4, "HSE06": -2.2, "methods_agree_on_the_sign": "too close to tell"}, "the barrier on the lowest free path found, in meV per formula unit": {"r²SCAN+rVV10": -5.4, "r²SCAN": -5.4, "PBEsol": -5.1, "LDA": -4.6, "HSE06": -6.1, "methods_agree_on_the_sign": "yes"}, "the polarisation that reverses by the tetragonal structure, in μC/cm²": {"r²SCAN+rVV10": -0.2, "r²SCAN": -0.3, "PBEsol": -0.2, "LDA": 0.0, "methods_agree_on_the_sign": "too close to tell"}, "the polarisation that reverses across the cation planes, in μC/cm²": {"r²SCAN+rVV10": 0.1, "r²SCAN": 0.3, "PBEsol": 0.2, "LDA": 0.1, "methods_agree_on_the_sign": "too close to tell"}}, "r²SCAN+rVV10_structure_at_the_top_by_the_tetragonal_structure": {"cell_A": [[10.487, 0.0, 0.0], [0.0, 10.184, 0.0], [0.0, 0.0, 10.187]], "fractional_positions": {"Lu": "0.0072 0.0030 0.0148; 0.5085 0.4967 0.5149", "Zr": "0.0082 0.0057 0.5110; 0.9941 0.2491 0.2598; 0.0006 0.2473 0.7613; 0.0011 0.5031 0.0101; 0.0058 0.5026 0.5112; 0.9934 0.7496 0.2627; 0.9903 0.7487 0.7630; 0.2446 0.0031 0.2573; 0.2427 0.0009 0.7588; 0.2571 0.2422 0.0052; 0.2581 0.2483 0.5097; 0.2426 0.5028 0.7618; 0.2568 0.7504 0.0130; 0.2539 0.7455 0.5090; 0.5074 0.0034 0.0118; 0.5058 0.0016 0.5067; 0.4945 0.2478 0.2636; 0.4933 0.2437 0.7591; 0.5053 0.5059 0.0107; 0.5011 0.7469 0.2606; 0.7440 0.0087 0.2604; 0.7491 0.0034 0.7650; 0.7577 0.2479 0.0095; 0.7588 0.2474 0.5154; 0.7408 0.5041 0.2600; 0.7460 0.5005 0.7607; 0.7589 0.7543 0.0122; 0.7571 0.7438 0.5088", "Ta": "0.2418 0.5053 0.2576; 0.4917 0.7457 0.7558", "O": "0.1469 0.1368 0.1425; 0.1046 0.1379 0.3904; 0.1483 0.1279 0.6367; 0.1131 0.1373 0.8865; 0.0861 0.3949 0.1574; 0.1676 0.3929 0.3935; 0.0974 0.3790 0.6425; 0.1583 0.3866 0.9014; 0.1526 0.6273 0.1427; 0.1030 0.6331 0.3880; 0.1463 0.6289 0.6384; 0.0990 0.6332 0.8917; 0.1017 0.8781 0.1609; 0.1642 0.8923 0.4111; 0.0856 0.8871 0.6584; 0.1649 0.8844 0.9042; 0.3949 0.1282 0.1352; 0.3542 0.1054 0.3906; 0.3963 0.1175 0.6362; 0.3573 0.1084 0.8886; 0.3286 0.3734 0.1607; 0.4104 0.3447 0.4115; 0.3427 0.3649 0.6589; 0.4131 0.3549 0.9128; 0.3948 0.6195 0.1473; 0.3436 0.6033 0.3895; 0.3965 0.6240 0.6498; 0.3492 0.6106 0.8976; 0.3503 0.8756 0.1420; 0.4119 0.8510 0.4058; 0.3378 0.8592 0.6551; 0.4187 0.8529 0.8966; 0.6436 0.1325 0.1342; 0.6032 0.1291 0.3838; 0.6475 0.1201 0.6325; 0.6057 0.1392 0.8875; 0.5806 0.3933 0.1629; 0.6654 0.3828 0.4046; 0.6016 0.3763 0.6644; 0.6638 0.4029 0.9190; 0.6462 0.6318 0.1321; 0.6078 0.6354 0.3850; 0.6454 0.6345 0.6438; 0.5927 0.6458 0.8842; 0.5944 0.8878 0.1577; 0.6622 0.8901 0.4107; 0.5794 0.8799 0.6643; 0.6629 0.8997 0.9145; 0.8893 0.1260 0.1430; 0.8543 0.1147 0.3931; 0.8998 0.1194 0.6407; 0.8557 0.1236 0.8860; 0.8383 0.3695 0.1523; 0.9155 0.3592 0.4079; 0.8471 0.3663 0.6537; 0.9099 0.3651 0.9014; 0.8981 0.6242 0.1371; 0.8543 0.6137 0.3882; 0.8965 0.6178 0.6378; 0.8475 0.6185 0.8898; 0.8437 0.8672 0.1590; 0.9139 0.8581 0.4114; 0.8325 0.8613 0.6565; 0.9043 0.8614 0.9012"}}, "notes_on_the_results": {"doubts": ["The free path reaches the same state as the route by the tetragonal structure over a lower top whose rows are also in step, so that band's barrier may be only an upper bound. The rest of the free path needn't be uniform, though.", "In LDA the band with the layers changing roles settled on another way than in r²SCAN+rVV10, so its top (38.9 meV per formula unit) isn't counted as this route's barrier.", "In r²SCAN+rVV10 the band with the layers changing roles turns sharply at its highest image, which thus wasn't climbing when the band ended. So that barrier is only that image's height, and may be no saddle's."]}, "run_times": ["tighter r²SCAN+rVV10 relaxations of the phases in our DFT code, 12 runs (96 atoms): 49 to 164 s each on 8 vCPUs (AMD EPYC, Intel Xeon).", "one route's r²SCAN+rVV10 relaxations and elastic bands in our DFT code, with starts and steps from PET-MAD, 4 runs (96 atoms): 606 to 1,697 s each on 8 vCPUs (AMD EPYC, Intel Xeon).", "a search for paths with PET-MAD, and its r²SCAN+rVV10 saddles in our DFT code, 2 runs (96 atoms): 984 to 2,344 s each on 16 vCPUs (AMD EPYC 9755, Intel Xeon).", "r²SCAN+rVV10 single points in our DFT code, with a search for lower electronic states and Bader charges (96 atoms): 706 s on 16 vCPUs (AMD EPYC).", "the phases, bands and saddle relaxed again in r²SCAN, in our DFT code, with steps from PET-MAD (96 atoms): 5,055 s on 8 vCPUs (Intel Xeon).", "tighter r²SCAN relaxations of the phases in our DFT code (96 atoms): 819 s on 8 vCPUs (Intel Xeon).", "r²SCAN single points in our DFT code, with a search for lower electronic states (96 atoms): 697 s on 8 vCPUs (AMD EPYC).", "the phases, bands and saddle relaxed again in PBEsol, in our DFT code, with steps from PET-MAD (96 atoms): 3,401 s on 8 vCPUs (Intel Xeon).", "tighter PBEsol relaxations of the phases in our DFT code (96 atoms): 694 s on 8 vCPUs (Intel Xeon).", "PBEsol single points in our DFT code, with a search for lower electronic states (96 atoms): 279 s on 8 vCPUs (Intel Xeon).", "the phases, bands and saddle relaxed again in LDA, in our DFT code, with steps from PET-MAD (96 atoms): 6,205 s on 8 vCPUs (Intel Xeon).", "tighter LDA relaxations of the phases in our DFT code (96 atoms): 120 s on 8 vCPUs (AMD EPYC).", "LDA single points in our DFT code, with a search for lower electronic states (96 atoms): 280 s on 8 vCPUs (Intel Xeon).", "HSE06 single points in our DFT code, with a search for lower electronic states (96 atoms): 2,970 s on 16 vCPUs (Intel Xeon).", "r²SCAN+rVV10 single points in our DFT code, with a search for lower electronic states and Berry phases (96 atoms): 2,222 s on 16 vCPUs (AMD EPYC).", "r²SCAN single points in our DFT code, with a search for lower electronic states and Berry phases (96 atoms): 3,258 s on 8 vCPUs (Intel Xeon).", "PBEsol single points in our DFT code, with a search for lower electronic states and Berry phases (96 atoms): 901 s on 8 vCPUs (Intel Xeon).", "LDA single points in our DFT code, with a search for lower electronic states and Berry phases (96 atoms): 552 s on 8 vCPUs (AMD EPYC).", "r²SCAN+rVV10 single points in our DFT code, with a search for lower electronic states, 3 runs (96 atoms): 144 to 170 s each on 16 vCPUs (AMD EPYC, AMD EPYC 9755, Intel Xeon).", "HSE06 single points in our DFT code, with a search for lower electronic states (96 atoms): 68 s on one H100."]}